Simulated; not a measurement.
{"formula": "SnNb2O6", "space_group": "R3", "property": "spontaneous polarisation and its reversal", "method": {"name": "r²SCAN, by the Berry phase along a path from a relaxed non-polar structure, at 0 K", "program": "The DFT code, with our own scripts for that structure, the path, the branch and the barrier", "known_error": "In our tests on 22 ferroelectric phases, the polarisation at 0 K was typically 28% from the one measured at finite temperature and usually too high, by half or more in all five with barriers under 5 meV per atom. At worst it was 6.6 times the measured one in SrBi₂Ta₂O₉ and 3.5 times in Sn₂P₂S₆, or 1.9 and 2.3 times other published values, which we took up only after seeing those misses. No measurement tests the barrier or the field."}, "notes": ["The polarisation is the change from the reference, a non-polar structure halfway to the reversed crystal, on the one branch that the Berry phase follows over 5 points of a path from there to the crystal, which are interpolated and not relaxed. It is the charge that this route carries, and one that moves other atoms, or turns whole molecules, can give another size or the opposite sign.", "The reference was relaxed with its symmetry held, and is given with its own axes, origin and order of sites.", "The shifts of the crystal's sites run from the reference to the crystal, and are measured from the mean of the O atoms.", "The reference is the top of the path. Another route could be easier.", "The ideal field comes from the path's steepest slope of the energy against the polarisation, with the whole crystal turning over at once. Real crystals switch at far lower fields, by moving the walls between domains, if they don't break down first.", "Of four far references that were found, DFT was given only the two that a learned potential, PET-OMat, chose after relaxing each itself. No value here is the potential's.", "References were sought only in the crystal's primitive cell. An antipolar order that needs a larger cell wasn't tried, and could lie far lower, even below the crystal.", "Where a cation has a lone pair, as Pb, Bi and Sn can, r²SCAN can greatly overstate the polar distortion, as it did in PbTiO₃ and Sn₂P₂S₆.", "The values leave out spin–orbit coupling.", "The remaining notes are on the crystal's structure and ground state.", "The gap in r²SCAN is typically 20 to 30% too narrow, by our tests."], "caution": "Some of these results are doubtful; see the notes after them.", "structure": {"cell": {"a": 10.56, "c": 11.664}, "sites": [["Sn", "3a", 0, 0, 0], ["Sn", "3a", 0, 0, 0.2713], ["Sn", "3a", 0, 0, 0.6055], ["Nb", "9b", 0.0043, 0.6559, 0.8281], ["Nb", "9b", 0.0184, 0.3386, 0.1247], ["O", "9b", 0.021, 0.5101, 0.4444], ["O", "9b", 0.0517, 0.3803, 0.9737], ["O", "9b", 0.0519, 0.676, 0.9789], ["O", "9b", 0.0891, 0.1781, 0.1266], ["O", "9b", 0.1793, 0.3599, 0.5034], ["O", "9b", 0.1987, 0.0998, 0.5029]], "relaxed_in": "r²SCAN", "starting_structure": "a guess, made by putting other elements into another crystal's structure, and relaxing or resizing it with learned potentials"}, "values": {"spontaneous_polarisation_μC_per_cm2": 10.9, "switching_barrier_upper_bound_meV_per_atom": 5.9, "polar_well_depth_upper_bound_meV_per_atom": 5.9, "ideal_switching_field_upper_bound_MV_per_cm": 9.6, "its_components_along_the_axes_μC_per_cm2": {"c": -10.9}, "quanta_between_branches_μC_per_cm2": {"c": 49.8}, "shifts_along_the_polarisation_Å": {"Sn1": 0.08, "Sn2": 0.46, "Sn3": 0.1, "Nb1": 0.01, "Nb2": 0.01, "O1": 0.0, "O2": 0.01, "O3": 0.01, "O4": -0.05, "O5": 0.07, "O6": -0.05}, "reference_band_gap_eV": 2.41, "reference_energy_above_the_crystal_meV_per_atom": 5.9, "reference_structure": {"space_group": "R-3", "cell": {"a": 10.502, "c": 11.623}, "sites": [["Sn", "3a", 0, 0, 0], ["Sn", "6c", 0, 0, 0.3034], ["Nb", "18f", 0.0047, 0.3506, 0.5185], ["O", "18f", 0.0023, 0.7215, 0.9973], ["O", "18f", 0.0248, 0.5121, 0.1342], ["O", "18f", 0.0936, 0.9055, 0.8115]]}}, "ground_state": {"method": "r²SCAN", "program": "dft", "energy_above_hull_meV_per_atom": 29, "magnetic_order": "none"}, "notes_on_the_results": {"notes": ["The path has a gap at every point that was calculated.", "Another reference, in space group R-3m, lies 14.5 meV per atom above the crystal. Its unrelaxed path's barrier is 14.5 meV per atom. It gives the same polarisation.", "The search went on to far references, which take a large shear, or a shift of over 1.2 Å for some atom or 0.56 Å as a root mean square. Their paths' values are printed only for comparison, since a real crystal may well not switch by so long a route.", "A far one, in space group P-1, lies 107 meV per atom above the crystal. Its unrelaxed path's barrier is 733 meV per atom, and it carries 110 μC/cm².", "The remaining notes are on the crystal's structure and ground state.", "The crystal lies 29 meV per atom above another structure of this formula, a measured one (COD 9004194) in space group C2/c."]}, "run_times": {"this_property": ["r²SCAN relaxation, 8 runs (27 atoms): from 10 s (112 k-points, 2 steps) to 50 s (36 k-points, 20 steps) on 16 vCPUs (AMD EPYC), summing to 3.0 min.", "r²SCAN single point with band energies, 7 runs (27 atoms): from 9 s (32 k-points, bands at 33 k-points) to 29 s (36 k-points, bands at 141 k-points) on 16 vCPUs (AMD EPYC), summing to 1.8 min.", "r²SCAN single point with band energies, 2 runs (27 atoms, 32 k-points, bands at 15 k-points): 19 to 22 s each on 4 vCPUs (AMD EPYC).", "r²SCAN single point with Berry-phase polarisation, 10 runs (27 atoms, 4×4×4 k-mesh): 20 to 29 s each on 4 vCPUs (AMD EPYC), summing to 4.2 min.", "r²SCAN single point with Berry-phase polarisation, 10 runs (27 atoms, 4×4×4 k-mesh): 14 to 25 s each on 16 vCPUs (AMD EPYC), summing to 3.5 min.", "The learned potential PET-OMat, screening of polarisation-switching paths (27 atoms, 4 paths): 34 s on 4 vCPUs (Intel Xeon).", "r²SCAN single point, 2 runs (27 atoms, 120 k-points): 19 to 22 s each on 16 vCPUs (AMD EPYC).", "Together these used 2.7 vCPU-hours."]}}